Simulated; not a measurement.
{"material": "Pd₅In₃ on GaAs(001)", "family": "metallic compounds on III–V and II–VI semiconductors", "design": {"semiconductor": "GaAs", "face": "(001)", "contact": "Pd5In3"}, "name": "Pd₅In₃ on GaAs(001)", "semiconductor": "GaAs", "semiconductor_face": "(001)", "contact": "Pd5In3", "contact_structure": "relaxed from COD 1539292", "contact_space_group": "Pbam", "spin": "none, so any magnetic order is left out", "terminating_element": null, "segregated_element": null, "method": "Periodic cells of alternating semiconductor and contact, each with two interfaces and its own orientation of the contact, which takes the strain. The learned potential PET-MAD chose each cell's endings and arrangement. Our DFT code then relaxed all but the semiconductor's middle in r²SCAN (PAW, 480 eV). A barrier joins r²SCAN's Fermi level to the bulk's HSE06 band edges through the electrostatic potential in that middle, with spin–orbit coupling in the valence edge. It and the interface energy are means of the cell's two interfaces. The interface energy is against the bulk semiconductor and the strained contact, whose strain energy is the learned potential's, at the chemical potentials given, and against the pure element for any added atoms. A relaxation has settled once its forces are under 0.12 eV/Å and the next step promises under 0.03 eV, or once they are under 0.35 eV/Å and two steps have gained under 0.03 eV.", "check_against_measurements": {"summary": "This method failed its comparison with measurements on such contacts. Against 47 published barriers of cleanly laid contacts on III–V crystals, nearly all pure metals and two on an antimony-covered face, it was 0.30 eV off (root mean square), and 0.19 eV too low on average. The difference between two contacts on one crystal was 0.22 eV off, which is worse than the 0.17 eV of predicting none, though the difference between two semiconductors under one metal did beat that. These compounds, the ordered alloys and interface energies are unchecked. So these values are this method's, and aren't known to be a real contact's.", "properties": {}}, "notes": ["arsenic's chemical potential is against its layers as r²SCAN relaxed them, which lie much further apart than in grey arsenic", "every interface is clean and at 0 K; the search lets the outer 3 to 4 Å of each crystal mix, which for a reactive metal can take up most or all of the contact, as that may be only 11 Å thick", "the search is short and can miss the lowest arrangement, and the barriers have no image lowering or band bending", "the k-mesh is shifted to leave out the zone's centre, so states at a band's very edge aren't sampled; a negative barrier means that the Fermi level lies in the band, and its size is rough", "VASP supplied the band edges' small steps from the k-mesh to the true extrema, and the spin–orbit shift"], "caution": "Some of these results are doubtful; see the notes after them.", "electron_barrier_eV": 0.65, "hole_barrier_eV": 0.57, "hse06_band_gap_eV": 1.23, "interface_energy_J_per_m2": 0.82, "values_are": "means over the cells", "cells_without_a_result": 0, "barrier_standard_error_eV": 0.1, "barrier_standard_error_is": "from the 0.14 eV by which such a contact's cells usually scatter", "chemical_potentials_against_the_elements_eV": {"Ga": -0.45, "As": -0.45, "Pd": -0.47, "In": -0.78}, "cells": [{"contact_face": "(010)", "contact_strains_percent": [0.2, 0.2], "area_angstrom2": 96.5, "formula": "As48Ga55In24Pd50", "electron_barrier_eV": 0.71, "hole_barrier_eV": 0.52, "interface_energy_J_per_m2": 0.82, "rough_electron_barriers_at_the_semiconductors_upper_and_lower_faces_from_the_field_in_its_middle_eV": [0.77, 0.65], "k_mesh": [6, 2, 1], "largest_force_eV_per_angstrom": 0.054, "relaxation_settled": true, "thickest_mixed_layer_angstrom": 1.8, "contact_atoms": 74, "contact_atoms_over_3.6_angstrom_from_the_semiconductors": 41, "structure_from_the_learned_potential": {"lattice_angstrom": [[4.01, 4.01, 0.0], [-12.029, 12.029, 0.0], [-7.558, 3.595, 36.833]], "species": ["In", "Pd", "In", "Pd", "In", "In", "Pd", "Pd", "Pd", "Pd", "Pd", "Pd", "In", "In", "In", "In", "Pd", "Pd", "Pd", "Pd", "Pd", "Pd", "Pd", "Pd", "Ga", "Ga", "Ga", "Ga", "Ga", "Ga", "Ga", "As", "As", "As", "As", "As", "As", "Ga", "Ga", "Ga", "Ga", "Ga", "Ga", "As", "As", "As", "As", "As", "As", "Ga", "Ga", "Ga", "Ga", "Ga", "Ga", "As", "As", "As", "As", "As", "As", "Ga", "Ga", "Ga", "Ga", "Ga", "Ga", "As", "As", "As", "As", "As", "As", "Ga", "Ga", "Ga", "Ga", "Ga", "Ga", "As", "As", "As", "As", "As", "As", "Ga", "Ga", "Ga", "Ga", "Ga", "Ga", "As", "As", "As", "As", "As", "As", "Ga", "Ga", "Ga", "Ga", "Ga", "Ga", "As", "As", "As", "As", "As", "As", "Ga", "Ga", "Ga", "Ga", "Ga", "Ga", "As", "As", "As", "As", "Pd", "As", "Ga", "As", "Ga", "Ga", "Pd", "Ga", "Ga", "Ga", "Pd", "Pd", "Pd", "Pd", "Pd", "Pd", "Pd", "Pd", "In", "In", "In", "In", "Pd", "Pd", "Pd", "Pd", "Pd", "Pd", "Pd", "In", "In", "In", "Pd", "In", "Pd", "Pd", "Pd", "Pd", "In", "In", "In", "In", "Pd", "Pd", "Pd", "Pd", "Pd", "Pd", "Pd", "Pd", "In", "In", "In", "In", "Pd", "Pd", "Pd", "Pd"], "cartesian_positions_angstrom": [[-0.072, 5.603, -14.295], [-8.038, 9.596, -14.301], [-9.092, 14.649, -14.344], [-5.088, 6.574, -14.222], [-3.077, 8.586, -14.224], [-6.012, 11.607, -14.195], [-11.123, 12.615, -14.182], [-2.108, 3.579, -14.114], [-8.373, 12.335, -13.232], [0.64, 3.286, -13.102], [-2.318, 6.295, -12.968], [-5.395, 9.306, -12.955], [-10.307, 10.415, -12.689], [-1.272, 1.343, -12.567], [-7.31, 7.419, -12.468], [-4.279, 4.338, -12.44], [-8.797, 14.831, -11.614], [0.134, 5.781, -11.523], [-2.93, 8.927, -11.494], [-4.656, 6.842, -11.48], [-7.841, 10.001, -11.501], [-5.88, 11.947, -11.319], [-10.798, 12.872, -11.272], [-1.689, 3.762, -11.217], [-8.336, 12.461, -10.767], [0.827, 3.271, -10.642], [-2.251, 6.306, -10.424], [-5.479, 9.505, -10.452], [-9.419, 9.83, -9.65], [-5.853, 6.001, -9.581], [1.571, 6.09, -9.578], [-10.098, 12.014, -8.771], [-2.029, 4.27, -8.571], [-5.929, 11.711, -8.578], [1.961, 3.976, -8.511], [-2.019, 7.901, -8.464], [-5.969, 8.096, -8.44], [-8.04, 12.037, -7.244], [-11.998, 11.999, -7.127], [-0.04, 4.032, -7.088], [-4.005, 3.998, -7.084], [-8.02, 8.048, -7.053], [-3.989, 8.018, -7.017], [-8.038, 10.078, -5.698], [-8.009, 13.997, -5.729], [-4.011, 5.995, -5.651], [-3.992, 10.04, -5.65], [-0.014, 1.995, -5.709], [0.004, 6.014, -5.653], [-6.015, 6.015, -4.253], [-6.015, 10.024, -4.253], [-2.005, 2.005, -4.253], [-2.005, 6.015, -4.253], [-10.024, 10.024, -4.253], [-10.024, 14.034, -4.253], [-6.015, 8.019, -2.835], [-6.015, 12.029, -2.835], [-2.005, 4.01, -2.835], [-2.005, 8.019, -2.835], [-10.024, 12.029, -2.835], [2.005, 4.01, -2.835], [-4.01, 4.01, -1.418], [-4.01, 8.019, -1.418], [0.0, 0.0, -1.418], [0.0, 4.01, -1.418], [-8.019, 8.019, -1.418], [-8.019, 12.029, -1.418], [-4.01, 6.015, 0.0], [-4.01, 10.024, 0.0], [0.0, 2.005, 0.0], [0.0, 6.015, 0.0], [-8.019, 10.024, 0.0], [-8.019, 14.034, 0.0], [-2.005, 2.005, 1.418], [-2.005, 6.015, 1.418], [-10.024, 10.024, 1.418], [2.005, 2.005, 1.418], [-6.015, 6.015, 1.418], [-6.015, 10.024, 1.418], [-2.005, 4.01, 2.835], [-2.005, 8.019, 2.835], [-10.024, 12.029, 2.835], [2.005, 4.01, 2.835], [-6.015, 8.019, 2.835], [-6.015, 12.029, 2.835], [0.0, 0.0, 4.253], [0.0, 4.01, 4.253], [-8.019, 8.019, 4.253], [-8.019, 12.029, 4.253], [-4.01, 4.01, 4.253], [-4.01, 8.019, 4.253], [0.04, 1.998, 5.655], [0.01, 6.015, 5.644], [-8.019, 10.023, 5.696], [-8.022, 14.018, 5.705], [-4.017, 6.024, 5.652], [-4.052, 10.035, 5.69], [-1.97, 2.014, 7.021], [-1.998, 6.042, 7.038], [-6.034, 6.033, 7.05], [-6.006, 14.018, 7.13], [-10.03, 13.962, 7.146], [-6.044, 10.07, 7.173], [2.014, 4.028, 8.428], [-2.023, 4.034, 8.419], [-1.966, 8.036, 8.457], [-6.018, 7.994, 8.519], [-10.061, 11.943, 8.639], [-6.126, 12.087, 8.654], [-0.006, 4.096, 9.761], [-3.957, 7.952, 9.859], [-3.971, 4.018, 9.897], [-8.043, 8.059, 9.941], [-8.14, 15.839, 10.011], [-8.148, 12.256, 10.233], [0.246, 2.044, 11.041], [-3.952, 9.94, 11.261], [0.035, 6.019, 11.314], [-3.67, 6.015, 11.374], [-9.29, 14.189, 11.617], [-7.218, 9.835, 11.599], [-1.853, 9.651, 12.354], [-7.064, 14.785, 12.387], [-1.786, 2.31, 12.388], [-5.339, 12.971, 12.513], [-7.678, 12.062, 12.68], [-1.738, 5.977, 13.218], [-4.928, 9.027, 13.361], [1.154, 2.99, 13.401], [-4.384, 6.561, 14.067], [-10.358, 12.468, 14.089], [-7.371, 9.421, 14.11], [0.773, 5.432, 14.249], [-2.341, 8.342, 14.33], [-1.256, 3.602, 14.333], [-8.459, 14.448, 14.361], [-5.412, 11.382, 14.402], [-3.811, 3.996, 15.275], [-6.86, 6.953, 15.307], [-0.768, 0.96, 15.347], [-9.871, 9.981, 15.405], [-7.936, 11.896, 15.71], [-1.898, 5.931, 15.79], [-4.903, 8.89, 15.853], [1.13, 2.855, 15.901], [-4.628, 6.167, 16.927], [-7.659, 9.15, 16.932], [-10.639, 12.177, 16.992], [0.403, 5.192, 16.997], [-8.596, 14.168, 17.078], [-5.68, 11.18, 17.081], [-1.601, 3.174, 17.086], [-2.602, 8.197, 17.09], [-3.354, 10.489, 18.232], [-6.316, 13.487, 18.289], [2.682, 4.453, 18.236], [-0.296, 7.472, 18.213], [-5.434, 8.386, 18.595], [-8.419, 11.398, 18.581], [0.602, 2.351, 18.646], [-2.408, 5.391, 18.59], [-5.923, 10.919, 19.816], [-8.909, 13.896, 19.78], [0.108, 4.873, 19.72], [-2.917, 7.894, 19.798], [-7.918, 8.909, 19.808], [-10.911, 11.889, 19.859], [-1.893, 2.867, 19.901], [-4.919, 5.889, 19.783], [-3.427, 10.407, 20.986], [-6.416, 13.394, 21.054], [2.629, 4.37, 21.008], [-0.419, 7.373, 20.943], [-5.346, 8.502, 21.348], [-8.351, 11.49, 21.374], [0.712, 2.445, 21.402], [-2.314, 5.431, 21.354]]}, "structure_relaxed_in_r2scan": {"lattice_angstrom": [[4.01, 4.01, 0.0], [-12.029, 12.029, 0.0], [-7.557, 3.595, 36.867]], "species": ["In", "Pd", "In", "Pd", "In", "In", "Pd", "Pd", "Pd", "Pd", "Pd", "Pd", "In", "In", "In", "In", "Pd", "Pd", "Pd", "Pd", "Pd", "Pd", "Pd", "Pd", "Ga", "Ga", "Ga", "Ga", "Ga", "Ga", "Ga", "As", "As", "As", "As", "As", "As", "Ga", "Ga", "Ga", "Ga", "Ga", "Ga", "As", "As", "As", "As", "As", "As", "Ga", "Ga", "Ga", "Ga", "Ga", "Ga", "As", "As", "As", "As", "As", "As", "Ga", "Ga", "Ga", "Ga", "Ga", "Ga", "As", "As", "As", "As", "As", "As", "Ga", "Ga", "Ga", "Ga", "Ga", "Ga", "As", "As", "As", "As", "As", "As", "Ga", "Ga", "Ga", "Ga", "Ga", "Ga", "As", "As", "As", "As", "As", "As", "Ga", "Ga", "Ga", "Ga", "Ga", "Ga", "As", "As", "As", "As", "As", "As", "Ga", "Ga", "Ga", "Ga", "Ga", "Ga", "As", "As", "As", "As", "Pd", "As", "Ga", "As", "Ga", "Ga", "Pd", "Ga", "Ga", "Ga", "Pd", "Pd", "Pd", "Pd", "Pd", "Pd", "Pd", "Pd", "In", "In", "In", "In", "Pd", "Pd", "Pd", "Pd", "Pd", "Pd", "Pd", "In", "In", "In", "Pd", "In", "Pd", "Pd", "Pd", "Pd", "In", "In", "In", "In", "Pd", "Pd", "Pd", "Pd", "Pd", "Pd", "Pd", "Pd", "In", "In", "In", "In", "Pd", "Pd", "Pd", "Pd"], "cartesian_positions_angstrom": [[-0.072, 5.588, -14.302], [-8.035, 9.616, -14.323], [-9.094, 14.664, -14.376], [-5.109, 6.581, -14.251], [-3.093, 8.583, -14.264], [-6.014, 11.629, -14.175], [-11.128, 12.619, -14.165], [-2.121, 3.585, -14.131], [-8.389, 12.35, -13.238], [0.652, 3.281, -13.088], [-2.308, 6.316, -12.972], [-5.396, 9.319, -12.972], [-10.302, 10.412, -12.676], [-1.276, 1.344, -12.548], [-7.316, 7.427, -12.477], [-4.28, 4.335, -12.46], [-8.79, 14.819, -11.647], [0.127, 5.793, -11.523], [-2.959, 8.94, -11.53], [-4.633, 6.816, -11.496], [-7.838, 9.988, -11.506], [-5.901, 11.94, -11.28], [-10.829, 12.874, -11.253], [-1.655, 3.757, -11.208], [-8.368, 12.439, -10.772], [0.864, 3.29, -10.624], [-2.248, 6.294, -10.378], [-5.453, 9.474, -10.439], [-9.406, 9.834, -9.624], [-5.872, 5.98, -9.603], [1.538, 6.111, -9.559], [-10.1, 12.009, -8.747], [-2.035, 4.276, -8.535], [-5.933, 11.709, -8.555], [1.959, 3.998, -8.485], [-2.002, 7.891, -8.437], [-5.965, 8.082, -8.431], [-8.044, 12.041, -7.232], [-12.006, 12.005, -7.112], [-0.04, 4.027, -7.075], [-4.003, 3.994, -7.062], [-8.01, 8.051, -7.055], [-3.984, 8.012, -7.018], [-8.036, 10.078, -5.685], [-8.013, 14.005, -5.712], [-4.014, 5.998, -5.64], [-3.993, 10.041, -5.65], [-0.012, 1.992, -5.694], [0.007, 6.01, -5.639], [-6.015, 6.015, -4.253], [-6.015, 10.024, -4.253], [-2.005, 2.005, -4.253], [-2.005, 6.015, -4.253], [-10.024, 10.024, -4.253], [-10.024, 14.034, -4.253], [-6.015, 8.019, -2.835], [-6.015, 12.029, -2.835], [-2.005, 4.01, -2.835], [-2.005, 8.019, -2.835], [-10.024, 12.029, -2.835], [2.005, 4.01, -2.835], [-4.01, 4.01, -1.418], [-4.01, 8.019, -1.418], [0.0, 0.0, -1.418], [0.0, 4.01, -1.418], [-8.019, 8.019, -1.418], [-8.019, 12.029, -1.418], [-4.01, 6.015, 0.0], [-4.01, 10.024, 0.0], [0.0, 2.005, 0.0], [0.0, 6.015, 0.0], [-8.019, 10.024, 0.0], [-8.019, 14.034, 0.0], [-2.005, 2.005, 1.418], [-2.005, 6.015, 1.418], [-10.024, 10.024, 1.418], [2.005, 2.005, 1.418], [-6.015, 6.015, 1.418], [-6.015, 10.024, 1.418], [-2.005, 4.01, 2.835], [-2.005, 8.019, 2.835], [-10.024, 12.029, 2.835], [2.005, 4.01, 2.835], [-6.015, 8.019, 2.835], [-6.015, 12.029, 2.835], [0.0, 0.0, 4.253], [0.0, 4.01, 4.253], [-8.019, 8.019, 4.253], [-8.019, 12.029, 4.253], [-4.01, 4.01, 4.253], [-4.01, 8.019, 4.253], [0.036, 2.003, 5.652], [0.017, 6.013, 5.643], [-8.014, 10.022, 5.685], [-8.023, 14.022, 5.689], [-4.015, 6.025, 5.647], [-4.047, 10.032, 5.684], [-1.967, 2.007, 7.029], [-1.994, 6.034, 7.028], [-6.028, 6.031, 7.045], [-6.004, 14.01, 7.107], [-10.031, 13.967, 7.138], [-6.041, 10.062, 7.161], [2.032, 4.026, 8.433], [-2.014, 4.03, 8.408], [-1.963, 8.029, 8.435], [-6.033, 7.994, 8.508], [-10.057, 11.946, 8.59], [-6.135, 12.079, 8.622], [0.002, 4.083, 9.764], [-3.959, 7.958, 9.831], [-3.971, 4.019, 9.879], [-8.06, 8.051, 9.931], [-8.103, 15.82, 10.006], [-8.155, 12.292, 10.183], [0.228, 2.032, 11.023], [-3.915, 9.939, 11.225], [0.031, 6.028, 11.295], [-3.666, 6.013, 11.331], [-9.297, 14.169, 11.662], [-7.209, 9.8, 11.574], [-1.829, 9.637, 12.352], [-7.065, 14.822, 12.387], [-1.789, 2.315, 12.373], [-5.334, 12.979, 12.534], [-7.662, 12.011, 12.599], [-1.769, 5.966, 13.164], [-4.934, 9.073, 13.33], [1.166, 2.988, 13.418], [-4.386, 6.602, 14.068], [-10.353, 12.497, 14.115], [-7.362, 9.42, 14.118], [0.76, 5.429, 14.232], [-2.322, 8.342, 14.34], [-1.269, 3.606, 14.334], [-8.454, 14.475, 14.392], [-5.432, 11.376, 14.411], [-3.807, 3.992, 15.286], [-6.871, 6.96, 15.302], [-0.786, 0.977, 15.355], [-9.854, 9.972, 15.406], [-7.926, 11.905, 15.722], [-1.891, 5.945, 15.787], [-4.895, 8.88, 15.847], [1.124, 2.866, 15.924], [-4.626, 6.147, 16.917], [-7.662, 9.155, 16.957], [-10.634, 12.167, 16.967], [0.398, 5.199, 16.994], [-8.591, 14.16, 17.081], [-5.684, 11.167, 17.088], [-1.595, 3.174, 17.11], [-2.608, 8.198, 17.112], [-3.362, 10.479, 18.249], [-6.326, 13.471, 18.315], [2.675, 4.442, 18.243], [-0.293, 7.469, 18.227], [-5.442, 8.373, 18.603], [-8.434, 11.394, 18.604], [0.603, 2.339, 18.656], [-2.418, 5.393, 18.605], [-5.926, 10.919, 19.803], [-8.901, 13.897, 19.78], [0.111, 4.881, 19.711], [-2.915, 7.896, 19.821], [-7.917, 8.916, 19.839], [-10.914, 11.891, 19.859], [-1.884, 2.871, 19.946], [-4.934, 5.894, 19.803], [-3.436, 10.406, 21.012], [-6.418, 13.39, 21.079], [2.624, 4.366, 21.023], [-0.421, 7.373, 20.955], [-5.351, 8.513, 21.356], [-8.357, 11.482, 21.399], [0.691, 2.456, 21.41], [-2.313, 5.431, 21.371]]}}, {"contact_face": "(010)", "contact_strains_percent": [6.3, -5.5], "area_angstrom2": 96.5, "formula": "As42Ga48In28Pd55", "electron_barrier_eV": 0.6, "hole_barrier_eV": 0.63, "interface_energy_J_per_m2": 0.82, "k_mesh": [4, 2, 1], "largest_force_eV_per_angstrom": 0.034, "relaxation_settled": true, "thickest_mixed_layer_angstrom": 0.8, "contact_atoms": 83, "contact_atoms_over_3.6_angstrom_from_the_semiconductors": 50, "structure_from_the_learned_potential": {"lattice_angstrom": [[8.019, 0.0, 0.0], [0.0, 12.029, 0.0], [-3.923, 2.517, 35.501]], "species": ["Pd", "Pd", "Pd", "Pd", "In", "In", "In", "In", "Pd", "Pd", "Pd", "Pd", "Pd", "Pd", "Pd", "Pd", "In", "In", "In", "In", "Pd", "Pd", "Pd", "Pd", "Ga", "Ga", "Ga", "Ga", "Ga", "Ga", "Pd", "As", "As", "As", "As", "As", "As", "Ga", "Ga", "Ga", "Ga", "Ga", "Ga", "As", "As", "As", "As", "As", "As", "Ga", "Ga", "Ga", "Ga", "Ga", "Ga", "As", "As", "As", "As", "As", "As", "Ga", "Ga", "Ga", "Ga", "Ga", "Ga", "As", "As", "As", "As", "As", "As", "Ga", "Ga", "Ga", "Ga", "Ga", "Ga", "As", "As", "As", "As", "As", "As", "Ga", "Ga", "Ga", "Ga", "Ga", "Ga", "As", "As", "As", "As", "As", "As", "Ga", "Ga", "Ga", "Ga", "Ga", "Ga", "As", "As", "As", "As", "As", "As", "Ga", "Ga", "Pd", "Pd", "Ga", "Ga", "Ga", "Ga", "Pd", "Pd", "Pd", "Pd", "Pd", "Pd", "Pd", "Pd", "In", "In", "In", "In", "Pd", "Pd", "Pd", "Pd", "Pd", "Pd", "Pd", "Pd", "In", "In", "In", "In", "Pd", "Pd", "Pd", "Pd", "In", "In", "In", "In", "Pd", "Pd", "Pd", "Pd", "Pd", "Pd", "Pd", "Pd", "In", "In", "In", "In", "Pd", "Pd", "Pd", "Pd", "Pd", "Pd", "Pd", "Pd", "In", "In", "In", "In"], "cartesian_positions_angstrom": [[0.18, 6.416, -14.509], [4.193, 6.408, -14.443], [4.187, 0.45, -14.44], [0.196, 0.412, -14.442], [0.187, 9.65, -14.255], [4.199, 9.669, -14.174], [4.172, 3.649, -13.959], [0.189, 3.676, -13.948], [6.164, 8.11, -13.081], [2.212, 8.118, -13.057], [6.199, 1.988, -12.874], [2.184, 1.986, -12.857], [6.178, 11.066, -12.836], [2.241, 11.037, -12.807], [6.152, 5.021, -12.511], [2.165, 5.016, -12.405], [0.162, 6.801, -11.863], [4.15, 6.703, -11.724], [0.197, 0.44, -11.691], [4.204, 0.426, -11.65], [0.204, 9.603, -11.572], [4.227, 9.508, -11.354], [4.192, 3.164, -11.224], [0.154, 3.185, -11.222], [6.32, 10.241, -10.216], [2.148, 10.081, -10.182], [2.175, 2.144, -10.103], [6.339, 5.699, -10.065], [6.196, 2.149, -10.079], [1.972, 5.753, -9.981], [7.543, 7.915, -9.402], [5.114, 8.031, -9.353], [1.933, 7.964, -8.727], [2.064, 0.032, -8.652], [6.082, 0.072, -8.61], [5.969, 3.969, -8.417], [1.948, 3.933, -8.41], [0.062, 0.008, -7.185], [4.043, 0.023, -7.191], [3.885, 8.04, -7.153], [7.968, 3.969, -7.006], [3.964, 4.013, -7.019], [0.043, 7.987, -7.026], [4.015, 1.98, -5.673], [4.009, 6.055, -5.693], [4.011, 10.044, -5.735], [8.026, 1.952, -5.656], [8.01, 5.995, -5.644], [8.019, 10.037, -5.707], [6.015, 10.024, -4.253], [6.015, 2.005, -4.253], [6.015, 6.015, -4.253], [2.005, 10.024, -4.253], [2.005, 2.005, -4.253], [2.005, 6.015, -4.253], [6.015, 0.0, -2.835], [6.015, 4.01, -2.835], [6.015, 8.019, -2.835], [2.005, 12.029, -2.835], [2.005, 4.01, -2.835], [2.005, 8.019, -2.835], [0.0, 8.019, -1.418], [0.0, 0.0, -1.418], [0.0, 4.01, -1.418], [4.01, 8.019, -1.418], [4.01, 0.0, -1.418], [4.01, 4.01, -1.418], [0.0, 10.024, 0.0], [0.0, 2.005, 0.0], [0.0, 6.015, 0.0], [4.01, 10.024, 0.0], [4.01, 2.005, 0.0], [4.01, 6.015, 0.0], [2.005, 6.015, 1.418], [2.005, 10.024, 1.418], [2.005, 2.005, 1.418], [6.015, 6.015, 1.418], [6.015, 10.024, 1.418], [6.015, 2.005, 1.418], [2.005, 8.019, 2.835], [2.005, 12.029, 2.835], [2.005, 4.01, 2.835], [6.015, 8.019, 2.835], [6.015, 12.029, 2.835], [6.015, 4.01, 2.835], [4.01, 4.01, 4.253], [4.01, 8.019, 4.253], [4.01, 0.0, 4.253], [8.019, 4.01, 4.253], [8.019, 8.019, 4.253], [8.019, 0.0, 4.253], [3.972, 6.009, 5.693], [4.02, 10.034, 5.654], [4.027, 1.996, 5.702], [7.982, 6.009, 5.693], [8.029, 10.034, 5.654], [8.037, 1.996, 5.702], [6.024, 10.025, 7.051], [2.014, 10.025, 7.051], [1.959, 6.058, 7.113], [5.969, 6.058, 7.113], [2.026, 1.934, 7.126], [6.036, 1.934, 7.126], [6.149, 8.079, 8.531], [2.139, 8.079, 8.531], [1.8, 4.002, 8.568], [5.809, 4.002, 8.568], [2.078, 11.948, 8.607], [6.088, 11.948, 8.606], [3.855, 3.053, 9.795], [7.864, 3.052, 9.794], [4.159, 8.538, 9.852], [0.15, 8.537, 9.851], [0.142, -0.015, 10.182], [4.152, -0.017, 10.183], [0.196, 6.18, 10.578], [4.206, 6.18, 10.578], [2.239, 10.519, 11.05], [6.249, 10.519, 11.05], [2.238, 4.614, 11.075], [6.247, 4.614, 11.075], [2.417, 1.586, 11.317], [6.424, 1.587, 11.318], [2.188, 7.511, 11.532], [6.197, 7.511, 11.531], [4.242, 9.23, 12.538], [0.233, 9.23, 12.538], [4.328, 3.133, 12.615], [0.319, 3.132, 12.614], [0.329, 12.0, 12.711], [4.339, 11.998, 12.713], [0.252, 5.902, 13.027], [4.261, 5.903, 13.027], [2.268, 10.306, 14.093], [6.28, 10.306, 14.094], [6.298, 4.213, 14.161], [2.288, 4.213, 14.162], [6.315, 1.193, 14.107], [2.306, 1.192, 14.107], [2.259, 7.275, 14.233], [6.27, 7.274, 14.233], [4.268, 8.587, 15.432], [4.296, 2.497, 15.41], [0.257, 8.586, 15.434], [0.286, 2.496, 15.409], [4.283, 11.346, 15.724], [4.281, 5.284, 15.816], [0.273, 11.347, 15.727], [0.272, 5.279, 15.819], [2.28, 0.874, 16.855], [2.268, 6.875, 16.933], [6.288, 0.873, 16.854], [6.281, 6.876, 16.932], [2.267, 9.887, 17.03], [2.284, 3.87, 17.103], [6.285, 9.887, 17.034], [6.283, 3.87, 17.1], [4.276, 8.298, 18.205], [4.285, 2.303, 18.183], [0.269, 8.287, 18.216], [0.273, 2.323, 18.178], [4.282, 11.538, 18.492], [4.277, 5.538, 18.576], [0.272, 11.563, 18.495], [0.271, 5.518, 18.579], [2.267, 7.189, 19.912], [2.267, 1.261, 19.754], [6.288, 7.202, 19.907], [6.302, 1.255, 19.755], [2.257, 10.223, 19.733], [2.286, 4.256, 19.854], [6.304, 10.226, 19.742], [6.275, 4.264, 19.848]]}, "structure_relaxed_in_r2scan": {"lattice_angstrom": [[8.019, 0.0, 0.0], [0.0, 12.029, 0.0], [-3.917, 2.499, 35.476]], "species": ["Pd", "Pd", "Pd", "Pd", "In", "In", "In", "In", "Pd", "Pd", "Pd", "Pd", "Pd", "Pd", "Pd", "Pd", "In", "In", "In", "In", "Pd", "Pd", "Pd", "Pd", "Ga", "Ga", "Ga", "Ga", "Ga", "Ga", "Pd", "As", "As", "As", "As", "As", "As", "Ga", "Ga", "Ga", "Ga", "Ga", "Ga", "As", "As", "As", "As", "As", "As", "Ga", "Ga", "Ga", "Ga", "Ga", "Ga", "As", "As", "As", "As", "As", "As", "Ga", "Ga", "Ga", "Ga", "Ga", "Ga", "As", "As", "As", "As", "As", "As", "Ga", "Ga", "Ga", "Ga", "Ga", "Ga", "As", "As", "As", "As", "As", "As", "Ga", "Ga", "Ga", "Ga", "Ga", "Ga", "As", "As", "As", "As", "As", "As", "Ga", "Ga", "Ga", "Ga", "Ga", "Ga", "As", "As", "As", "As", "As", "As", "Ga", "Ga", "Pd", "Pd", "Ga", "Ga", "Ga", "Ga", "Pd", "Pd", "Pd", "Pd", "Pd", "Pd", "Pd", "Pd", "In", "In", "In", "In", "Pd", "Pd", "Pd", "Pd", "Pd", "Pd", "Pd", "Pd", "In", "In", "In", "In", "Pd", "Pd", "Pd", "Pd", "In", "In", "In", "In", "Pd", "Pd", "Pd", "Pd", "Pd", "Pd", "Pd", "Pd", "In", "In", "In", "In", "Pd", "Pd", "Pd", "Pd", "Pd", "Pd", "Pd", "Pd", "In", "In", "In", "In"], "cartesian_positions_angstrom": [[0.174, 6.458, -14.527], [4.206, 6.427, -14.451], [4.186, 0.435, -14.478], [0.195, 0.379, -14.47], [0.182, 9.626, -14.258], [4.192, 9.658, -14.17], [4.168, 3.658, -13.947], [0.185, 3.704, -13.939], [6.158, 8.095, -13.081], [2.206, 8.102, -13.072], [6.196, 1.998, -12.925], [2.178, 1.987, -12.895], [6.167, 11.088, -12.858], [2.228, 11.043, -12.812], [6.148, 5.03, -12.512], [2.161, 5.026, -12.423], [0.161, 6.794, -11.833], [4.144, 6.713, -11.693], [0.177, 0.452, -11.698], [4.193, 0.433, -11.655], [0.186, 9.621, -11.574], [4.209, 9.523, -11.382], [4.177, 3.124, -11.22], [0.129, 3.157, -11.217], [6.274, 10.237, -10.215], [2.138, 10.053, -10.164], [2.141, 2.129, -10.108], [6.28, 5.727, -10.056], [6.169, 2.14, -10.069], [2.025, 5.757, -9.986], [7.529, 7.955, -9.402], [5.099, 8.055, -9.298], [1.919, 7.955, -8.721], [2.069, 0.025, -8.638], [6.085, 0.072, -8.6], [6.01, 3.974, -8.412], [1.995, 3.931, -8.41], [0.068, 0.007, -7.175], [4.046, 0.018, -7.181], [3.859, 8.046, -7.139], [8.008, 3.979, -7.011], [3.999, 4.012, -7.015], [0.027, 7.995, -7.031], [4.018, 1.977, -5.664], [4.008, 6.057, -5.684], [4.009, 10.046, -5.715], [8.027, 1.957, -5.654], [8.014, 6.002, -5.639], [8.019, 10.042, -5.693], [6.015, 10.024, -4.253], [6.015, 2.005, -4.253], [6.015, 6.015, -4.253], [2.005, 10.024, -4.253], [2.005, 2.005, -4.253], [2.005, 6.015, -4.253], [6.015, 0.0, -2.835], [6.015, 4.01, -2.835], [6.015, 8.019, -2.835], [2.005, 12.029, -2.835], [2.005, 4.01, -2.835], [2.005, 8.019, -2.835], [0.0, 8.019, -1.418], [0.0, 0.0, -1.418], [0.0, 4.01, -1.418], [4.01, 8.019, -1.418], [4.01, 0.0, -1.418], [4.01, 4.01, -1.418], [0.0, 10.024, 0.0], [0.0, 2.005, 0.0], [0.0, 6.015, 0.0], [4.01, 10.024, 0.0], [4.01, 2.005, 0.0], [4.01, 6.015, 0.0], [2.005, 6.015, 1.418], [2.005, 10.024, 1.418], [2.005, 2.005, 1.418], [6.015, 6.015, 1.418], [6.015, 10.024, 1.418], [6.015, 2.005, 1.418], [2.005, 8.019, 2.835], [2.005, 12.029, 2.835], [2.005, 4.01, 2.835], [6.015, 8.019, 2.835], [6.015, 12.029, 2.835], [6.015, 4.01, 2.835], [4.01, 4.01, 4.253], [4.01, 8.019, 4.253], [4.01, 0.0, 4.253], [8.019, 4.01, 4.253], [8.019, 8.019, 4.253], [8.019, 0.0, 4.253], [3.97, 6.014, 5.688], [4.006, 10.028, 5.642], [4.034, 1.994, 5.704], [7.981, 6.014, 5.692], [8.017, 10.028, 5.642], [8.044, 1.995, 5.704], [6.007, 10.012, 7.05], [1.997, 10.013, 7.053], [1.957, 6.056, 7.123], [5.964, 6.055, 7.118], [2.036, 1.928, 7.149], [6.046, 1.925, 7.147], [6.141, 8.074, 8.517], [2.137, 8.076, 8.524], [1.801, 4.003, 8.574], [5.808, 4.0, 8.567], [2.081, 11.924, 8.599], [6.094, 11.921, 8.598], [3.848, 3.026, 9.8], [7.849, 3.036, 9.797], [4.152, 8.525, 9.842], [0.135, 8.511, 9.837], [0.149, 0.078, 10.181], [4.157, 0.082, 10.173], [0.187, 6.163, 10.586], [4.199, 6.173, 10.585], [2.245, 10.591, 11.042], [6.244, 10.591, 11.036], [2.231, 4.625, 11.087], [6.228, 4.626, 11.084], [2.424, 1.597, 11.385], [6.439, 1.599, 11.386], [2.178, 7.522, 11.537], [6.19, 7.518, 11.544], [4.248, 9.25, 12.521], [0.235, 9.255, 12.51], [4.34, 3.129, 12.622], [0.332, 3.129, 12.618], [0.342, 11.982, 12.754], [4.348, 11.983, 12.753], [0.246, 5.904, 13.026], [4.257, 5.904, 13.026], [2.273, 10.278, 14.092], [6.289, 10.284, 14.088], [6.305, 4.212, 14.163], [2.29, 4.218, 14.162], [6.323, 1.206, 14.116], [2.312, 1.21, 14.115], [2.264, 7.278, 14.218], [6.273, 7.28, 14.223], [4.273, 8.57, 15.433], [4.303, 2.513, 15.408], [0.263, 8.567, 15.429], [0.296, 2.513, 15.412], [4.285, 11.344, 15.689], [4.285, 5.289, 15.806], [0.276, 11.349, 15.694], [0.272, 5.284, 15.809], [2.29, 0.886, 16.832], [2.266, 6.884, 16.924], [6.292, 0.888, 16.832], [6.28, 6.886, 16.927], [2.267, 9.894, 17.014], [2.293, 3.886, 17.104], [6.3, 9.895, 17.016], [6.283, 3.881, 17.103], [4.279, 8.306, 18.195], [4.29, 2.285, 18.17], [0.274, 8.281, 18.205], [0.278, 2.319, 18.167], [4.293, 11.508, 18.451], [4.285, 5.554, 18.566], [0.273, 11.558, 18.451], [0.268, 5.517, 18.569], [2.269, 7.17, 19.906], [2.271, 1.235, 19.74], [6.298, 7.198, 19.913], [6.306, 1.229, 19.744], [2.253, 10.228, 19.7], [2.301, 4.262, 19.834], [6.32, 10.217, 19.712], [6.27, 4.271, 19.837]]}}], "notes_on_the_results": {"notes": ["the chemical potentials given are in the middle of the range that the two crystals allow; the search could add or remove atoms at those, as if from a reservoir, and the interface energy includes what that gained; had the two crystals been their only source, with pure elements left over, the same cells would give about 1.4 J/m², or less if those elements reacted in turn", "in 1 of its 2 cells the two crystals have mixed, so the interface isn't abrupt: the barrier there is that of the mixed layer found, and not of the contact's own crystal and face, and the interface energy includes the heat of that reaction, as far as this thin cell and short search let it go", "the calculated gap is 0.2 to 0.4 eV narrower than the measured one"]}, "run_times": ["structure search with the learned potential PET-MAD, 2 runs (173 to 177 atoms): 1,184 to 1,217 s each on 16 vCPUs (AMD EPYC).", "r²SCAN relaxation in our DFT code, 2 runs (173 to 177 atoms): 339 to 374 s each on 16 vCPUs (AMD EPYC).", "r²SCAN single point in our DFT code (177 atoms): 546 s on 60 vCPUs (AMD EPYC).", "r²SCAN single point in our DFT code (173 atoms): 138 s on 60 vCPUs (AMD EPYC)."]}